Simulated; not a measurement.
{"formula": "Ca3P2", "space_group": "C2/m", "property": "refractive index and optical absorption", "method": {"name": "r²SCAN+rVV10 by independent particles, moved to HSE06's gap, without excitons, local fields, phonons or spin–orbit coupling", "program": "dft", "known_error": "In our tests on 54 crystals with direct gaps over 1.2 eV, it missed the refractive index measured below the gap by 3% on average, while Abbe numbers were about a quarter too high, and absorption near the edge was often only half the measured."}, "notes": ["The onsets share the error of HSE06's gap. In our tests on 150 semiconductors to which it gave 1 to 4 eV, HSE06 missed the measured gap by 0.3 eV on average, and was up to about 1 eV too narrow in ionic ones.", "Coordinates of k are in the reciprocal axes of the conventional cell.", "The remaining notes are on the crystal's structure and ground state.", "The gap in r²SCAN+rVV10 is typically 20 to 30% too narrow, by our tests."], "values": {"refractive_index_at_long_wavelengths": 2.54, "electronic_permittivity": 6.44, "refractive_index_at_589_nm": 2.85, "refractive_index_at_589_nm_by_polarisation": {"along b": 2.81, "at 42° from c": 2.86, "at 34° from a": 2.9}, "birefringence_at_long_wavelengths": 0.062, "birefringence_at_589_nm": 0.089, "abbe_number": null, "onset_of_direct_absorption_at_1_per_μm_eV": 2.71, "onset_above_band_gap_eV": 0.29, "onset_of_direct_absorption_at_10_per_μm_eV": 2.9, "direct_absorption_at_589_nm_per_μm": 0, "efficiency_of_an_ideal_solar_cell_0.5_μm_thick_by_direct_absorption_percent": 8.1}, "structure": {"cell": {"a": 16.991, "b": 4.459, "c": 10.763, "beta": 98.31}, "sites": [["Ca", "2a", 0, 0, 0], ["Ca", "4i", 0.0278, 0, 0.6596], ["Ca", "4i", 0.2945, 0, 0.3728], ["Ca", "4i", 0.3265, 0, 0.0271], ["Ca", "4i", 0.3705, 0, 0.712], ["P", "4i", 0.1395, 0, 0.4831], ["P", "4i", 0.182, 0, 0.1369], ["P", "4i", 0.4666, 0, 0.186]], "relaxed_in": "r²SCAN+rVV10", "starting_structure": "a calculated one from the Open Quantum Materials Database"}, "ground_state": {"method": "r²SCAN+rVV10", "program": "dft", "energy_above_hull_meV_per_atom": 0, "magnetic_order": "none"}, "notes_on_the_results": {"notes": ["Every transition is moved up by 0.43 eV, which makes the least direct gap 2.56 eV, as in HSE06. The band gap in HSE06 is 2.42 eV, and without phonons nothing is absorbed between the two.", "The transition across r²SCAN+rVV10's least direct gap, at a point near k = (0.5, 0, 0.11), is weak: its Kane energy 2|p|²/m is 0.03 eV, as a mean over polarisations. The first transition at that point whose mean Kane energy is 1 eV or more lies 0.23 eV higher.", "The polarisations' onsets lie close together: their spread, from where one reaches 1 per μm to where all do, is 0.04 eV.", "Up to 10 eV, the mean ε₂, smoothed, has a peak of 9.8 at 4.0 eV.", "The mean index rises by 0.3790 from 656 to 486 nm, for an Abbe number of 4.9, which doesn't count, since the crystal absorbs at or near those wavelengths.", "Sunlight (AM1.5G) offers 7.2 mA/cm² above the band gap of 2.42 eV, of which a film 500 nm thick on a mirror, with no reflection at its front, absorbs 4.2 by direct transitions. With only the radiative loss of a perfect absorber with that gap, a film's efficiency would be 8.1%."]}, "run_times": {"this_property": ["HSE06 single point with band energies (15 atoms, 30 k-points, bands at 6 k-points): 30 s on 16 vCPUs (AMD EPYC).", "r²SCAN+rVV10 single point with independent-particle optics, 2 runs (15 atoms, 60 k-points): 16 s (1 k-point for the optics, 73 empty bands) and 2.6 min (118 empty bands) on 16 vCPUs (AMD EPYC).", "Together these used 54 vCPU-minutes."]}}